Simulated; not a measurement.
{"formula": "Hg3Te2IBr", "space_group": "C2/m", "property": "electric field gradients and quadrupole couplings", "method": {"name": "r²SCAN+rVV10", "program": "dft", "known_error": "These runs use's own PAW data, which differ from the ground state's."}, "notes": ["The gradients are for atoms at rest. Vzz is the tensor's principal value of largest size. A coupling is the size of eQVzz/h, for the isotope's tabulated quadrupole moment Q (Stone, IAEA, INDC(NDS)-0833, 2021). A site's number counts its element's sites in the structure's order.", "Spin–orbit coupling is left out, which can move the gradients at and beside Hg, Te and I. In our tests it moved some heavy elements' by next to nothing, and Bi's in Bi₂Se₃ by over half.", "The remaining notes are on the crystal's structure and ground state.", "The gap in r²SCAN+rVV10 is typically 20 to 30% too narrow, by our tests.", "With spin–orbit coupling a gap in r²SCAN+rVV10 is usually too narrow, so it needn't be nearer the real one than the gap without."], "caution": "Some of these results are doubtful; see the notes after them.", "values": {"sites": {"Hg1": {"Vzz_1e21_V_per_m2": -49.2, "asymmetry": 0.07, "Vzz_axis": "towards a neighbouring Te", "isotope": "201Hg", "quadrupole_coupling_size_MHz": 460, "highest_NQR_line_MHz": 230}, "Hg2": {"Vzz_1e21_V_per_m2": -50.3, "asymmetry": 0.01, "Vzz_axis": "towards a neighbouring Te", "isotope": "201Hg", "quadrupole_coupling_size_MHz": 470, "highest_NQR_line_MHz": 235}, "Hg3": {"Vzz_1e21_V_per_m2": -51.0, "asymmetry": 0.32, "Vzz_axis": "along b (towards a neighbouring Te)", "isotope": "201Hg", "quadrupole_coupling_size_MHz": 477, "highest_NQR_line_MHz": 242}, "Hg4": {"Vzz_1e21_V_per_m2": -50.9, "asymmetry": 0.19, "Vzz_axis": "along b (towards a neighbouring Te)", "isotope": "201Hg", "quadrupole_coupling_size_MHz": 476, "highest_NQR_line_MHz": 240}, "Hg5": {"Vzz_1e21_V_per_m2": -46.5, "asymmetry": 0.34, "Vzz_axis": "along a (towards a neighbouring Te)", "isotope": "201Hg", "quadrupole_coupling_size_MHz": 435, "highest_NQR_line_MHz": 221}, "Te1": {"Vzz_1e21_V_per_m2": -15.6, "asymmetry": 0.37}, "Te2": {"Vzz_1e21_V_per_m2": -14.1, "asymmetry": 0.24}, "I1": {"Vzz_1e21_V_per_m2": 10.1, "asymmetry": 0.5, "isotope": "127I", "quadrupole_coupling_size_MHz": 168, "highest_NQR_line_MHz": 48.3}, "I2": {"Vzz_1e21_V_per_m2": -9.1, "asymmetry": 0.4, "isotope": "127I", "quadrupole_coupling_size_MHz": 151, "highest_NQR_line_MHz": 44.1}, "Br1": {"Vzz_1e21_V_per_m2": -14.8, "asymmetry": 0.9, "isotope": "79Br", "quadrupole_coupling_size_MHz": 110, "highest_NQR_line_MHz": 62.1}, "Br2": {"Vzz_1e21_V_per_m2": -5.08, "asymmetry": 0.06, "isotope": "79Br", "quadrupole_coupling_size_MHz": 37.9, "highest_NQR_line_MHz": 19.0}}}, "structure": {"cell": {"a": 18.485, "b": 9.467, "c": 10.607, "beta": 90.1}, "sites": [["Hg", "4e", 0.25, 0.25, 0], ["Hg", "4g", 0, 0.2265, 0], ["Hg", "4i", 0.227, 0, 0.2905], ["Hg", "4i", 0.4783, 0, 0.7239], ["Hg", "8j", 0.1247, 0.2097, 0.7082], ["Te", "8j", 0.0203, 0.2156, 0.2524], ["Te", "8j", 0.2305, 0.2813, 0.2513], ["I", "4i", 0.3768, 0, 0.4721], ["I", "4i", 0.3803, 0, 0.0323], ["Br", "4i", 0.1246, 0, 0.5056], ["Br", "4i", 0.1308, 0, 0.9786]], "relaxed_in": "r²SCAN+rVV10", "starting_structure": "a calculated one from the Materials Project"}, "ground_state": {"method": "r²SCAN+rVV10", "program": "dft", "energy_above_hull_meV_per_atom": 3, "magnetic_order": "none"}, "notes_on_the_results": {"notes": ["We haven't compared a gradient at Hg1, Hg2, Hg3, Hg4 and Hg5 with measurement, so the known error doesn't cover it.", "Where the asymmetry is near 1, Vzz's sign and axis say little.", "The remaining notes are on the crystal's structure and ground state.", "The crystal's relaxation began in space group C2 with 28 atoms in the primitive cell, and ended within 0.03 Å of the higher symmetry of space group C2/m.", "The ground state's band edges weren't searched for again with spin–orbit coupling, so its gap with that may be too wide."]}, "run_times": {"this_property": ["r²SCAN+rVV10 single point with electric field gradients (28 atoms, 48 k-points): 76 s on 4 vCPUs (Intel Xeon)."]}}